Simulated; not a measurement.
{"material": "amorphous Ga₀.₈Si₀.₂O₁.₆ on 4H-SiC", "family": "amorphous insulators on GaN and silicon carbide", "design": {"channel": "4H-SiC", "host": "Ga", "guest": "Si", "share": 0.2, "nitrogen": 0}, "what": "one periodic stack of amorphous Ga₀.₈Si₀.₂O₁.₆ and 4H-SiC(0001), with two interfaces", "formula": "Ga36C120H24O84Si129", "method": "Quenched from the melt with the learned potential PET-MAD, and partly relaxed in r²SCAN with the channel's inner planes held. The barriers use this stack's line-up, HSE06 edges for the channel, and dielectric-dependent PBE0 edges for the vibrating glass. The channel is two mirrored halves, whose backs are capped with hydrogen and face each other across a gap.", "check_against_measurements": {"summary": "Barriers for holes were compared with 18 photoemission values from three groups, mostly of simple oxides on GaN. A change of insulator within one group's values was 0.63 eV off, against 1.03 eV for predicting no change, but among the metal oxides alone it was hardly better than predicting no change. Barriers for electrons failed the same check (1.6 eV off, no better than no change), and oxynitrides, the interface's own dipole and the other properties are unchecked.", "properties": {"barrier for holes": {"bar": "missed, with an error in a change of 0.63 eV, where 0.5 was allowed and predicting no change gives 1.03", "least_change_taken_as_resolved": "0.65 eV"}}, "failed": {"barrier for electrons": "an error in a change of 1.63 eV, against a bar of 0.50 and 1.60 for predicting no change"}}, "known_limit": "Against 12 measured cases on GaN and SiC, ten of this method's conduction edges were within about 0.8 eV, as often high as low. MgO's was about 3 eV too low, and that of an oxide of Al and Ti 1.5 eV too high. So a change in the barrier for electrons between insulators was no better than predicting none.", "caveats": ["By our own rule, a cell is partly crystallised if its cations' strongest Bragg peak is over half a perfect crystal's. Glassy ones have 0.15 to 0.4 of it, and some lie between.", "The hybrid's gaps of these glasses can miss those of real films by about 2 eV either way. Silica's is 9.9 eV against a measured 8.9 (Afanas'ev and Stesmans, 2000), and MgO's barriers on GaN are 2.3 eV for holes and 0.1 for electrons, against a measured 1.2 and 2.8 (Supardan and colleagues, 2019)."], "quench_ps": 13.8, "partly_crystallised": false, "strongest_bragg_peak_of_the_cations": 0.402, "barriers_ev": {"electrons": -0.996, "holes": 3.499}, "r2scan_gap_at_one_k_point_ev": 0.994, "largest_force_left_ev_angstrom": 0.078, "structure_from_learned_potential": {"lattice_angstrom": [[9.228, 5.328, 0.0], [-9.228, 5.328, 0.0], [0.0, 0.0, 46.669]], "sites_fractional": [["Si", 0.0003, 0.498, 0.588], ["Si", 0.1641, 0.8351, 0.5886], ["Si", 0.9999, 0.0002, 0.5864], ["Si", 0.1649, 0.3329, 0.5855], ["Si", 0.3359, 0.6701, 0.5868], ["Si", 0.3354, 0.1717, 0.5886], ["Si", 0.4974, 0.5051, 0.5883], ["Si", 0.6688, 0.8389, 0.5868], ["Si", 0.4985, 0.0024, 0.587], ["Si", 0.6639, 0.3341, 0.5864], ["Si", 0.8338, 0.6689, 0.5873], ["Si", 0.8325, 0.1684, 0.587], ["C", 0.1662, 0.6676, 0.5749], ["C", 0.3318, 0.003, 0.5747], ["C", 0.1681, 0.167, 0.5737], ["C", 0.3324, 0.5015, 0.5733], ["C", 0.5005, 0.8364, 0.5731], ["C", 0.4989, 0.3378, 0.5743], ["C", 0.6664, 0.6685, 0.5746], ["C", 0.8356, 0.0034, 0.5731], ["C", 0.6656, 0.1689, 0.5732], ["C", 0.8343, 0.5011, 0.5745], ["C", 0.9983, 0.8335, 0.5734], ["C", 0.9992, 0.3345, 0.5734], ["Si", 0.1664, 0.6668, 0.5339], ["Si", 0.3329, 0.0007, 0.5339], ["Si", 0.1671, 0.1663, 0.5333], ["Si", 0.3335, 0.5004, 0.5331], ["Si", 0.5, 0.834, 0.5332], ["Si", 0.4993, 0.334, 0.5336], ["Si", 0.6665, 0.6668, 0.5337], ["Si", 0.8337, 0.0005, 0.5331], ["Si", 0.6664, 0.1669, 0.5332], ["Si", 0.8338, 0.5002, 0.5336], ["Si", 0.9996, 0.8332, 0.5333], ["Si", 0.9995, 0.3336, 0.5331], ["C", 0.1667, 0.5, 0.5199], ["C", 0.3333, 0.8333, 0.5199], ["C", 0.1667, 1.0, 0.5199], ["C", 0.3333, 0.3333, 0.5199], ["C", 0.5, 0.6667, 0.5199], ["C", 0.5, 0.1667, 0.5199], ["C", 0.6667, 0.5, 0.5199], ["C", 0.8333, 0.8333, 0.5199], ["C", 0.6667, 1.0, 0.5199], ["C", 0.8333, 0.3333, 0.5199], ["C", 0.0, 0.6667, 0.5199], ["C", 0.0, 0.1667, 0.5199], ["Si", 0.1667, 0.5, 0.4793], ["Si", 0.3333, 0.8333, 0.4793], ["Si", 0.1667, 1.0, 0.4793], ["Si", 0.3333, 0.3333, 0.4793], ["Si", 0.5, 0.6667, 0.4793], ["Si", 0.5, 0.1667, 0.4793], ["Si", 0.6667, 0.5, 0.4793], ["Si", 0.8333, 0.8333, 0.4793], ["Si", 0.6667, 1.0, 0.4793], ["Si", 0.8333, 0.3333, 0.4793], ["Si", 0.0, 0.6667, 0.4793], ["Si", 0.0, 0.1667, 0.4793], ["C", 0.1667, 0.6667, 0.4658], ["C", 0.3333, 0.0, 0.4658], ["C", 0.1667, 0.1667, 0.4658], ["C", 0.3333, 0.5, 0.4658], ["C", 0.5, 0.8333, 0.4658], ["C", 0.5, 0.3333, 0.4658], ["C", 0.6667, 0.6667, 0.4658], ["C", 0.8333, 0.0, 0.4658], ["C", 0.6667, 0.1667, 0.4658], ["C", 0.8333, 0.5, 0.4658], ["C", 0.0, 0.8333, 0.4658], ["C", 0.0, 0.3333, 0.4658], ["Si", 0.1667, 0.6667, 0.4253], ["Si", 0.3333, 0.0, 0.4253], ["Si", 0.1667, 0.1667, 0.4253], ["Si", 0.3333, 0.5, 0.4253], ["Si", 0.5, 0.8333, 0.4253], ["Si", 0.5, 0.3333, 0.4253], ["Si", 0.6667, 0.6667, 0.4253], ["Si", 0.8333, 0.0, 0.4253], ["Si", 0.6667, 0.1667, 0.4253], ["Si", 0.8333, 0.5, 0.4253], ["Si", 0.0, 0.8333, 0.4253], ["Si", 0.0, 0.3333, 0.4253], ["C", 1.0, 0.5, 0.412], ["C", 0.1667, 0.8333, 0.412], ["C", 0.0, 0.0, 0.412], ["C", 0.1667, 0.3333, 0.412], ["C", 0.3333, 0.6667, 0.412], ["C", 0.3333, 0.1667, 0.412], ["C", 0.5, 0.5, 0.412], ["C", 0.6667, 0.8333, 0.412], ["C", 0.5, 1.0, 0.412], ["C", 0.6667, 0.3333, 0.412], ["C", 0.8333, 0.6667, 0.412], ["C", 0.8333, 0.1667, 0.412], ["Si", 1.0, 0.5, 0.3714], ["Si", 0.1667, 0.8333, 0.3714], ["Si", 0.0, 0.0, 0.3714], ["Si", 0.1667, 0.3333, 0.3714], ["Si", 0.3333, 0.6667, 0.3714], ["Si", 0.3333, 0.1667, 0.3714], ["Si", 0.5, 0.5, 0.3714], ["Si", 0.6667, 0.8333, 0.3714], ["Si", 0.5, 1.0, 0.3714], ["Si", 0.6667, 0.3333, 0.3714], ["Si", 0.8333, 0.6667, 0.3714], ["Si", 0.8333, 0.1667, 0.3714], ["C", 0.1667, 0.6667, 0.3579], ["C", 0.3333, 0.0, 0.3579], ["C", 0.1667, 0.1667, 0.3579], ["C", 0.3333, 0.5, 0.3579], ["C", 0.5, 0.8333, 0.3579], ["C", 0.5, 0.3333, 0.3579], ["C", 0.6667, 0.6667, 0.3579], ["C", 0.8333, 0.0, 0.3579], ["C", 0.6667, 0.1667, 0.3579], ["C", 0.8333, 0.5, 0.3579], ["C", 0.0, 0.8333, 0.3579], ["C", 0.0, 0.3333, 0.3579], ["H", 0.1667, 0.6667, 0.335], ["H", 0.3333, 0.0, 0.335], ["H", 0.1667, 0.1667, 0.335], ["H", 0.3333, 0.5, 0.335], ["H", 0.5, 0.8333, 0.335], ["H", 0.5, 0.3333, 0.335], ["H", 0.6667, 0.6667, 0.335], ["H", 0.8333, 0.0, 0.335], ["H", 0.6667, 0.1667, 0.335], ["H", 0.8333, 0.5, 0.335], ["H", 0.0, 0.8333, 0.335], ["H", 0.0, 0.3333, 0.335], ["Si", 0.9972, 0.5023, 0.0001], ["Si", 0.1628, 0.8317, 0.9999], ["Si", 0.0007, 0.0005, 0.9991], ["Si", 0.1649, 0.3334, 0.0004], ["Si", 0.3284, 0.6643, 0.0008], ["Si", 0.3319, 0.1688, 0.9998], ["Si", 0.4944, 0.498, 0.9995], ["Si", 0.6608, 0.8366, 0.9977], ["Si", 0.4991, 0.9997, 0.9991], ["Si", 0.6599, 0.3329, 0.9981], ["Si", 0.8312, 0.6666, 0.0005], ["Si", 0.8332, 0.17, 0.9988], ["C", 0.1641, 0.6671, 0.0142], ["C", 0.3314, 0.9999, 0.0121], ["C", 0.1649, 0.1674, 0.0137], ["C", 0.3309, 0.4989, 0.0141], ["C", 0.4967, 0.833, 0.0135], ["C", 0.4971, 0.3345, 0.0137], ["C", 0.6628, 0.6683, 0.0114], ["C", 0.831, 0.9999, 0.012], ["C", 0.6646, 0.1677, 0.0126], ["C", 0.8285, 0.4981, 0.0135], ["C", 0.9979, 0.8336, 0.0139], ["C", 0.9996, 0.336, 0.013], ["Si", 0.1661, 0.6668, 0.0541], ["Si", 0.3331, 0.9999, 0.0533], ["Si", 0.1664, 0.1668, 0.0539], ["Si", 0.3329, 0.4994, 0.0541], ["Si", 0.4999, 0.8336, 0.0537], ["Si", 0.4997, 0.3337, 0.0538], ["Si", 0.666, 0.6673, 0.0531], ["Si", 0.8326, 0.9996, 0.053], ["Si", 0.6663, 0.167, 0.0532], ["Si", 0.8322, 0.4992, 0.0537], ["Si", 0.9998, 0.8335, 0.0539], ["Si", 0.9999, 0.3339, 0.0536], ["C", 0.1667, 0.5, 0.0673], ["C", 0.3333, 0.8333, 0.0673], ["C", 0.1667, 1.0, 0.0673], ["C", 0.3333, 0.3333, 0.0673], ["C", 0.5, 0.6667, 0.0673], ["C", 0.5, 0.1667, 0.0673], ["C", 0.6667, 0.5, 0.0673], ["C", 0.8333, 0.8333, 0.0673], ["C", 0.6667, 1.0, 0.0673], ["C", 0.8333, 0.3333, 0.0673], ["C", 0.0, 0.6667, 0.0673], ["C", 0.0, 0.1667, 0.0673], ["Si", 0.1667, 0.5, 0.1079], ["Si", 0.3333, 0.8333, 0.1079], ["Si", 0.1667, 1.0, 0.1079], ["Si", 0.3333, 0.3333, 0.1079], ["Si", 0.5, 0.6667, 0.1079], ["Si", 0.5, 0.1667, 0.1079], ["Si", 0.6667, 0.5, 0.1079], ["Si", 0.8333, 0.8333, 0.1079], ["Si", 0.6667, 1.0, 0.1079], ["Si", 0.8333, 0.3333, 0.1079], ["Si", 0.0, 0.6667, 0.1079], ["Si", 0.0, 0.1667, 0.1079], ["C", 0.1667, 0.6667, 0.1214], ["C", 0.3333, 0.0, 0.1214], ["C", 0.1667, 0.1667, 0.1214], ["C", 0.3333, 0.5, 0.1214], ["C", 0.5, 0.8333, 0.1214], ["C", 0.5, 0.3333, 0.1214], ["C", 0.6667, 0.6667, 0.1214], ["C", 0.8333, 0.0, 0.1214], ["C", 0.6667, 0.1667, 0.1214], ["C", 0.8333, 0.5, 0.1214], ["C", 0.0, 0.8333, 0.1214], ["C", 0.0, 0.3333, 0.1214], ["Si", 0.1667, 0.6667, 0.1619], ["Si", 0.3333, 0.0, 0.1619], ["Si", 0.1667, 0.1667, 0.1619], ["Si", 0.3333, 0.5, 0.1619], ["Si", 0.5, 0.8333, 0.1619], ["Si", 0.5, 0.3333, 0.1619], ["Si", 0.6667, 0.6667, 0.1619], ["Si", 0.8333, 0.0, 0.1619], ["Si", 0.6667, 0.1667, 0.1619], ["Si", 0.8333, 0.5, 0.1619], ["Si", 0.0, 0.8333, 0.1619], ["Si", 0.0, 0.3333, 0.1619], ["C", 1.0, 0.5, 0.1752], ["C", 0.1667, 0.8333, 0.1752], ["C", 0.0, 0.0, 0.1752], ["C", 0.1667, 0.3333, 0.1752], ["C", 0.3333, 0.6667, 0.1752], ["C", 0.3333, 0.1667, 0.1752], ["C", 0.5, 0.5, 0.1752], ["C", 0.6667, 0.8333, 0.1752], ["C", 0.5, 1.0, 0.1752], ["C", 0.6667, 0.3333, 0.1752], ["C", 0.8333, 0.6667, 0.1752], ["C", 0.8333, 0.1667, 0.1752], ["Si", 1.0, 0.5, 0.2158], ["Si", 0.1667, 0.8333, 0.2158], ["Si", 0.0, 0.0, 0.2158], ["Si", 0.1667, 0.3333, 0.2158], ["Si", 0.3333, 0.6667, 0.2158], ["Si", 0.3333, 0.1667, 0.2158], ["Si", 0.5, 0.5, 0.2158], ["Si", 0.6667, 0.8333, 0.2158], ["Si", 0.5, 1.0, 0.2158], ["Si", 0.6667, 0.3333, 0.2158], ["Si", 0.8333, 0.6667, 0.2158], ["Si", 0.8333, 0.1667, 0.2158], ["C", 0.1667, 0.6667, 0.2293], ["C", 0.3333, 0.0, 0.2293], ["C", 0.1667, 0.1667, 0.2293], ["C", 0.3333, 0.5, 0.2293], ["C", 0.5, 0.8333, 0.2293], ["C", 0.5, 0.3333, 0.2293], ["C", 0.6667, 0.6667, 0.2293], ["C", 0.8333, 0.0, 0.2293], ["C", 0.6667, 0.1667, 0.2293], ["C", 0.8333, 0.5, 0.2293], ["C", 0.0, 0.8333, 0.2293], ["C", 0.0, 0.3333, 0.2293], ["H", 0.1667, 0.6667, 0.2522], ["H", 0.3333, 0.0, 0.2522], ["H", 0.1667, 0.1667, 0.2522], ["H", 0.3333, 0.5, 0.2522], ["H", 0.5, 0.8333, 0.2522], ["H", 0.5, 0.3333, 0.2522], ["H", 0.6667, 0.6667, 0.2522], ["H", 0.8333, 0.0, 0.2522], ["H", 0.6667, 0.1667, 0.2522], ["H", 0.8333, 0.5, 0.2522], ["H", 0.0, 0.8333, 0.2522], ["H", 0.0, 0.3333, 0.2522], ["O", 0.0099, 0.0939, 0.7633], ["O", 0.9488, 0.6005, 0.7212], ["Ga", 0.5885, 0.0153, 0.7708], ["O", 0.0014, 0.17, 0.8139], ["Ga", 0.78, 0.6116, 0.9076], ["Ga", 0.1562, 0.1635, 0.9442], ["O", 0.1735, 0.6428, 0.8088], ["O", 0.7266, 0.4988, 0.7523], ["O", 0.1909, 0.7013, 0.8734], ["O", 0.8579, 0.875, 0.6765], ["Ga", 0.8462, 0.5113, 0.6422], ["Ga", 0.5968, 0.3064, 0.7547], ["O", 0.3936, 0.2932, 0.6801], ["Ga", 0.3593, 0.6985, 0.8882], ["Si", 0.9712, 0.7942, 0.807], ["O", 0.4334, 0.8073, 0.9206], ["Ga", 0.6882, 0.8142, 0.8661], ["Si", 0.9943, 0.6675, 0.9525], ["O", 0.3893, 0.9125, 0.787], ["Ga", 0.4391, 0.5792, 0.8234], ["Si", 0.0283, 0.2069, 0.7372], ["Si", 0.0574, 0.6354, 0.6925], ["Ga", 0.3132, 0.8629, 0.7315], ["O", 0.3384, 0.4088, 0.8044], ["O", 0.477, 0.4887, 0.9637], ["Si", 0.4944, 0.229, 0.862], ["O", 0.0713, 0.8363, 0.8344], ["O", 0.8618, 0.9879, 0.8618], ["O", 0.2713, 0.0157, 0.7297], ["Ga", 0.2334, 0.5209, 0.7399], ["Ga", 0.7522, 0.47, 0.7087], ["O", 0.0199, 0.0079, 0.9647], ["O", 0.2528, 0.1227, 0.7929], ["Si", 0.5603, 0.9103, 0.9421], ["O", 0.3422, 0.1939, 0.6245], ["O", 0.1405, 0.8084, 0.9649], ["O", 0.3469, 0.6668, 0.6217], ["Ga", 0.3895, 0.0756, 0.8036], ["O", 0.6048, 0.4563, 0.9104], ["O", 0.8394, 0.6209, 0.8068], ["O", 0.6589, 0.3621, 0.8506], ["Ga", 0.8231, 0.3648, 0.8717], ["O", 0.989, 0.4795, 0.6242], ["Ga", 0.1606, 0.1688, 0.6429], ["O", 0.8496, 0.6676, 0.9656], ["O", 0.4719, 0.1029, 0.6771], ["O", 0.9675, 0.6669, 0.9189], ["O", 0.4499, 0.7112, 0.7962], ["O", 0.0634, 0.3675, 0.7479], ["O", 0.2197, 0.7606, 0.6997], ["O", 0.0379, 0.2094, 0.6661], ["O", 0.9764, 0.3967, 0.8468], ["O", 0.2595, 0.6954, 0.7553], ["O", 0.1521, 0.8336, 0.6227], ["Ga", 0.9089, 0.6236, 0.7613], ["Ga", 0.8826, 0.0583, 0.6832], ["Ga", 0.9352, 0.1895, 0.8511], ["O", 0.5055, 0.0094, 0.6218], ["Si", 0.4114, 0.5941, 0.644], ["O", 0.6404, 0.3337, 0.9638], ["Ga", 0.0886, 0.3991, 0.6533], ["O", 0.5672, 0.1751, 0.7819], ["Ga", 0.2145, 0.2499, 0.8242], ["O", 0.521, 0.1566, 0.8901], ["O", 0.4865, 0.5188, 0.6237], ["O", 0.749, 0.0247, 0.7842], ["O", 0.3924, 0.5558, 0.7234], ["O", 0.9737, 0.6798, 0.6684], ["Ga", 0.6127, 0.1053, 0.7014], ["O", 0.0328, 0.4805, 0.6827], ["O", 0.1728, 0.3349, 0.9643], ["Ga", 0.0655, 0.7774, 0.8738], ["O", 0.2804, 0.4824, 0.6636], ["O", 0.1486, 0.0197, 0.6683], ["O", 0.3916, 0.302, 0.8591], ["O", 0.8417, 0.1818, 0.9648], ["Ga", 0.6832, 0.7191, 0.6812], ["O", 0.5039, 0.9908, 0.9641], ["Ga", 0.3023, 0.0936, 0.6921], ["O", 0.6998, 0.0404, 0.6757], ["Ga", 0.8655, 0.1998, 0.9269], ["O", 0.8234, 0.1641, 0.6216], ["O", 0.4353, 0.3073, 0.7424], ["O", 0.322, 0.5669, 0.8538], ["Si", 0.3143, 0.7329, 0.7901], ["O", 0.7522, 0.1652, 0.8596], ["O", 0.8896, 0.8886, 0.802], ["Ga", 0.3241, 0.5071, 0.9462], ["O", 0.681, 0.0294, 0.9186], ["O", 0.8777, 0.3504, 0.9074], ["O", 0.6421, 0.8445, 0.9623], ["O", 0.4329, 0.0927, 0.8399], ["O", 0.6617, 0.347, 0.6217], ["O", 0.6734, 0.8536, 0.6212], ["Ga", 0.4323, 0.4214, 0.7106], ["O", 0.3112, 0.2725, 0.9194], ["Ga", 0.2884, 0.3508, 0.8862], ["Ga", 0.0206, 0.8502, 0.6464], ["O", 0.1779, 0.2205, 0.7242], ["O", 0.013, 0.0001, 0.6219], ["O", 0.5288, 0.7109, 0.6659], ["O", 0.1343, 0.2531, 0.8602], ["Si", 0.9036, 0.039, 0.7915], ["O", 0.7718, 0.7808, 0.8986], ["O", 0.8824, 0.1265, 0.719], ["O", 0.0979, 0.9388, 0.8921], ["O", 0.3325, 0.1802, 0.9649], ["Ga", 0.5996, 0.0388, 0.883], ["O", 0.6831, 0.2751, 0.7225], ["O", 0.8433, 0.6685, 0.623], ["O", 0.7181, 0.4038, 0.671], ["O", 0.5351, 0.8499, 0.8679], ["O", 0.8672, 0.6012, 0.8699], ["O", 0.0439, 0.7929, 0.7752], ["Ga", 0.499, 0.3402, 0.9411], ["O", 0.9963, 0.5245, 0.9651], ["O", 0.3207, 0.6497, 0.9664], ["O", 0.6373, 0.5598, 0.7026], ["O", 0.0005, 0.138, 0.9164], ["O", 0.3118, 0.517, 0.9069], ["O", 0.5192, 0.9701, 0.7325], ["Ga", 0.9493, 0.9694, 0.8958], ["Ga", 0.6601, 0.0047, 0.6371], ["Ga", 0.2496, 0.1527, 0.7535], ["O", 0.1554, 0.3206, 0.6202], ["Ga", 0.1482, 0.5631, 0.8447], ["O", 0.6225, 0.6478, 0.8419], ["Ga", 0.5235, 0.2713, 0.6527], ["Ga", 0.7342, 0.5563, 0.8405]]}, "structure_after_r2scan": {"lattice_angstrom": [[9.228, 5.328, 0.0], [-9.228, 5.328, 0.0], [0.0, 0.0, 46.669]], "sites_fractional": [["Si", 0.0014, 0.496, 0.5874], ["Si", 0.1647, 0.8322, 0.5885], ["Si", 0.9999, 0.9969, 0.5863], ["Si", 0.1651, 0.3298, 0.5853], ["Si", 0.336, 0.6674, 0.587], ["Si", 0.3359, 0.1684, 0.588], ["Si", 0.4962, 0.5014, 0.5883], ["Si", 0.6688, 0.8362, 0.5871], ["Si", 0.4998, 0.0011, 0.5872], ["Si", 0.6641, 0.332, 0.586], ["Si", 0.8341, 0.6658, 0.5878], ["Si", 0.8341, 0.1674, 0.5869], ["C", 0.1672, 0.6658, 0.5749], ["C", 0.3326, 0.0002, 0.5748], ["C", 0.1681, 0.1643, 0.5736], ["C", 0.332, 0.4991, 0.5734], ["C", 0.5006, 0.8343, 0.5736], ["C", 0.499, 0.3356, 0.5742], ["C", 0.6665, 0.6659, 0.5752], ["C", 0.8355, 0.0011, 0.5734], ["C", 0.6666, 0.1673, 0.5733], ["C", 0.8345, 0.4992, 0.5745], ["C", 0.9982, 0.8305, 0.5736], ["C", 0.0002, 0.3325, 0.5732], ["Si", 0.1668, 0.6665, 0.5338], ["Si", 0.3331, 0.0, 0.5338], ["Si", 0.1672, 0.1659, 0.5331], ["Si", 0.3333, 0.5, 0.5331], ["Si", 0.5, 0.8337, 0.5333], ["Si", 0.4993, 0.3337, 0.5334], ["Si", 0.6667, 0.6665, 0.5338], ["Si", 0.8337, 0.0002, 0.5332], ["Si", 0.6666, 0.1665, 0.5331], ["Si", 0.8339, 0.5001, 0.5334], ["Si", 0.9993, 0.8325, 0.5333], ["Si", 0.9998, 0.3332, 0.5329], ["C", 0.1667, 0.5, 0.5199], ["C", 0.3333, 0.8333, 0.5199], ["C", 0.1667, 1.0, 0.5199], ["C", 0.3333, 0.3333, 0.5199], ["C", 0.5, 0.6667, 0.5199], ["C", 0.5, 0.1667, 0.5199], ["C", 0.6667, 0.5, 0.5199], ["C", 0.8333, 0.8333, 0.5199], ["C", 0.6667, 1.0, 0.5199], ["C", 0.8333, 0.3333, 0.5199], ["C", 0.0, 0.6667, 0.5199], ["C", 0.0, 0.1667, 0.5199], ["Si", 0.1667, 0.5, 0.4793], ["Si", 0.3333, 0.8333, 0.4793], ["Si", 0.1667, 1.0, 0.4793], ["Si", 0.3333, 0.3333, 0.4793], ["Si", 0.5, 0.6667, 0.4793], ["Si", 0.5, 0.1667, 0.4793], ["Si", 0.6667, 0.5, 0.4793], ["Si", 0.8333, 0.8333, 0.4793], ["Si", 0.6667, 1.0, 0.4793], ["Si", 0.8333, 0.3333, 0.4793], ["Si", 0.0, 0.6667, 0.4793], ["Si", 0.0, 0.1667, 0.4793], ["C", 0.1667, 0.6667, 0.4658], ["C", 0.3333, 0.0, 0.4658], ["C", 0.1667, 0.1667, 0.4658], ["C", 0.3333, 0.5, 0.4658], ["C", 0.5, 0.8333, 0.4658], ["C", 0.5, 0.3333, 0.4658], ["C", 0.6667, 0.6667, 0.4658], ["C", 0.8333, 0.0, 0.4658], ["C", 0.6667, 0.1667, 0.4658], ["C", 0.8333, 0.5, 0.4658], ["C", 0.0, 0.8333, 0.4658], ["C", 0.0, 0.3333, 0.4658], ["Si", 0.1667, 0.6667, 0.4253], ["Si", 0.3333, 0.0, 0.4253], ["Si", 0.1667, 0.1667, 0.4253], ["Si", 0.3333, 0.5, 0.4253], ["Si", 0.5, 0.8333, 0.4253], ["Si", 0.5, 0.3333, 0.4253], ["Si", 0.6667, 0.6667, 0.4253], ["Si", 0.8333, 0.0, 0.4253], ["Si", 0.6667, 0.1667, 0.4253], ["Si", 0.8333, 0.5, 0.4253], ["Si", 0.0, 0.8333, 0.4253], ["Si", 0.0, 0.3333, 0.4253], ["C", 1.0, 0.5, 0.412], ["C", 0.1667, 0.8333, 0.412], ["C", 0.0, 0.0, 0.412], ["C", 0.1667, 0.3333, 0.412], ["C", 0.3333, 0.6667, 0.412], ["C", 0.3333, 0.1667, 0.412], ["C", 0.5, 0.5, 0.412], ["C", 0.6667, 0.8333, 0.412], ["C", 0.5, 1.0, 0.412], ["C", 0.6667, 0.3333, 0.412], ["C", 0.8333, 0.6667, 0.412], ["C", 0.8333, 0.1667, 0.412], ["Si", 1.0, 0.5, 0.3714], ["Si", 0.1667, 0.8333, 0.3714], ["Si", 0.0, 0.0, 0.3714], ["Si", 0.1667, 0.3333, 0.3714], ["Si", 0.3333, 0.6667, 0.3714], ["Si", 0.3333, 0.1667, 0.3714], ["Si", 0.5, 0.5, 0.3714], ["Si", 0.6667, 0.8333, 0.3714], ["Si", 0.5, 1.0, 0.3714], ["Si", 0.6667, 0.3333, 0.3714], ["Si", 0.8333, 0.6667, 0.3714], ["Si", 0.8333, 0.1667, 0.3714], ["C", 0.1667, 0.6667, 0.3579], ["C", 0.3333, 0.0, 0.3579], ["C", 0.1667, 0.1667, 0.3579], ["C", 0.3333, 0.5, 0.3579], ["C", 0.5, 0.8333, 0.3579], ["C", 0.5, 0.3333, 0.3579], ["C", 0.6667, 0.6667, 0.3579], ["C", 0.8333, 0.0, 0.3579], ["C", 0.6667, 0.1667, 0.3579], ["C", 0.8333, 0.5, 0.3579], ["C", 0.0, 0.8333, 0.3579], ["C", 0.0, 0.3333, 0.3579], ["H", 0.1667, 0.6667, 0.335], ["H", 0.3333, 0.0, 0.335], ["H", 0.1667, 0.1667, 0.335], ["H", 0.3333, 0.5, 0.335], ["H", 0.5, 0.8333, 0.335], ["H", 0.5, 0.3333, 0.335], ["H", 0.6667, 0.6667, 0.335], ["H", 0.8333, 0.0, 0.335], ["H", 0.6667, 0.1667, 0.335], ["H", 0.8333, 0.5, 0.335], ["H", 0.0, 0.8333, 0.335], ["H", 0.0, 0.3333, 0.335], ["Si", 0.9992, 0.5015, 0.0007], ["Si", 0.165, 0.8315, 0.0004], ["Si", 0.0022, 0.9996, 0.9996], ["Si", 0.1662, 0.3327, 0.0008], ["Si", 0.3308, 0.665, 0.001], ["Si", 0.3338, 0.1678, 0.0005], ["Si", 0.4975, 0.4976, 0.0001], ["Si", 0.6624, 0.8354, 0.9984], ["Si", 0.5014, 0.9996, 0.9996], ["Si", 0.6626, 0.3322, 0.9988], ["Si", 0.8339, 0.6661, 0.0004], ["Si", 0.8353, 0.1692, 0.9993], ["C", 0.1663, 0.6668, 0.0143], ["C", 0.3335, 0.9995, 0.0123], ["C", 0.1663, 0.1669, 0.0139], ["C", 0.3328, 0.4989, 0.0139], ["C", 0.4983, 0.8327, 0.0137], ["C", 0.4992, 0.3338, 0.0139], ["C", 0.6656, 0.6679, 0.0113], ["C", 0.8326, 0.9991, 0.0121], ["C", 0.6669, 0.1673, 0.0127], ["C", 0.8304, 0.4978, 0.0136], ["C", 0.9993, 0.833, 0.0139], ["C", 0.0011, 0.3353, 0.0131], ["Si", 0.1666, 0.6667, 0.0542], ["Si", 0.3333, 0.9996, 0.0535], ["Si", 0.1665, 0.1668, 0.054], ["Si", 0.3331, 0.4994, 0.0541], ["Si", 0.4999, 0.8335, 0.0538], ["Si", 0.4999, 0.3335, 0.054], ["Si", 0.6666, 0.6672, 0.0533], ["Si", 0.8328, 0.9994, 0.0532], ["Si", 0.6668, 0.1669, 0.0534], ["Si", 0.8325, 0.4991, 0.0538], ["Si", 0.9998, 0.8333, 0.054], ["Si", 0.0002, 0.3338, 0.0538], ["C", 0.1667, 0.5, 0.0673], ["C", 0.3333, 0.8333, 0.0673], ["C", 0.1667, 1.0, 0.0673], ["C", 0.3333, 0.3333, 0.0673], ["C", 0.5, 0.6667, 0.0673], ["C", 0.5, 0.1667, 0.0673], ["C", 0.6667, 0.5, 0.0673], ["C", 0.8333, 0.8333, 0.0673], ["C", 0.6667, 1.0, 0.0673], ["C", 0.8333, 0.3333, 0.0673], ["C", 0.0, 0.6667, 0.0673], ["C", 0.0, 0.1667, 0.0673], ["Si", 0.1667, 0.5, 0.1079], ["Si", 0.3333, 0.8333, 0.1079], ["Si", 0.1667, 1.0, 0.1079], ["Si", 0.3333, 0.3333, 0.1079], ["Si", 0.5, 0.6667, 0.1079], ["Si", 0.5, 0.1667, 0.1079], ["Si", 0.6667, 0.5, 0.1079], ["Si", 0.8333, 0.8333, 0.1079], ["Si", 0.6667, 1.0, 0.1079], ["Si", 0.8333, 0.3333, 0.1079], ["Si", 0.0, 0.6667, 0.1079], ["Si", 0.0, 0.1667, 0.1079], ["C", 0.1667, 0.6667, 0.1214], ["C", 0.3333, 0.0, 0.1214], ["C", 0.1667, 0.1667, 0.1214], ["C", 0.3333, 0.5, 0.1214], ["C", 0.5, 0.8333, 0.1214], ["C", 0.5, 0.3333, 0.1214], ["C", 0.6667, 0.6667, 0.1214], ["C", 0.8333, 0.0, 0.1214], ["C", 0.6667, 0.1667, 0.1214], ["C", 0.8333, 0.5, 0.1214], ["C", 0.0, 0.8333, 0.1214], ["C", 0.0, 0.3333, 0.1214], ["Si", 0.1667, 0.6667, 0.1619], ["Si", 0.3333, 0.0, 0.1619], ["Si", 0.1667, 0.1667, 0.1619], ["Si", 0.3333, 0.5, 0.1619], ["Si", 0.5, 0.8333, 0.1619], ["Si", 0.5, 0.3333, 0.1619], ["Si", 0.6667, 0.6667, 0.1619], ["Si", 0.8333, 0.0, 0.1619], ["Si", 0.6667, 0.1667, 0.1619], ["Si", 0.8333, 0.5, 0.1619], ["Si", 0.0, 0.8333, 0.1619], ["Si", 0.0, 0.3333, 0.1619], ["C", 1.0, 0.5, 0.1752], ["C", 0.1667, 0.8333, 0.1752], ["C", 0.0, 0.0, 0.1752], ["C", 0.1667, 0.3333, 0.1752], ["C", 0.3333, 0.6667, 0.1752], ["C", 0.3333, 0.1667, 0.1752], ["C", 0.5, 0.5, 0.1752], ["C", 0.6667, 0.8333, 0.1752], ["C", 0.5, 1.0, 0.1752], ["C", 0.6667, 0.3333, 0.1752], ["C", 0.8333, 0.6667, 0.1752], ["C", 0.8333, 0.1667, 0.1752], ["Si", 1.0, 0.5, 0.2158], ["Si", 0.1667, 0.8333, 0.2158], ["Si", 0.0, 0.0, 0.2158], ["Si", 0.1667, 0.3333, 0.2158], ["Si", 0.3333, 0.6667, 0.2158], ["Si", 0.3333, 0.1667, 0.2158], ["Si", 0.5, 0.5, 0.2158], ["Si", 0.6667, 0.8333, 0.2158], ["Si", 0.5, 1.0, 0.2158], ["Si", 0.6667, 0.3333, 0.2158], ["Si", 0.8333, 0.6667, 0.2158], ["Si", 0.8333, 0.1667, 0.2158], ["C", 0.1667, 0.6667, 0.2293], ["C", 0.3333, 0.0, 0.2293], ["C", 0.1667, 0.1667, 0.2293], ["C", 0.3333, 0.5, 0.2293], ["C", 0.5, 0.8333, 0.2293], ["C", 0.5, 0.3333, 0.2293], ["C", 0.6667, 0.6667, 0.2293], ["C", 0.8333, 0.0, 0.2293], ["C", 0.6667, 0.1667, 0.2293], ["C", 0.8333, 0.5, 0.2293], ["C", 0.0, 0.8333, 0.2293], ["C", 0.0, 0.3333, 0.2293], ["H", 0.1667, 0.6667, 0.2522], ["H", 0.3333, 0.0, 0.2522], ["H", 0.1667, 0.1667, 0.2522], ["H", 0.3333, 0.5, 0.2522], ["H", 0.5, 0.8333, 0.2522], ["H", 0.5, 0.3333, 0.2522], ["H", 0.6667, 0.6667, 0.2522], ["H", 0.8333, 0.0, 0.2522], ["H", 0.6667, 0.1667, 0.2522], ["H", 0.8333, 0.5, 0.2522], ["H", 0.0, 0.8333, 0.2522], ["H", 0.0, 0.3333, 0.2522], ["O", 0.047, 0.1136, 0.7639], ["O", 0.9509, 0.5771, 0.7209], ["Ga", 0.6101, 0.9997, 0.7701], ["O", 0.0229, 0.1577, 0.8159], ["Ga", 0.7896, 0.6004, 0.9084], ["Ga", 0.1643, 0.1624, 0.9455], ["O", 0.1987, 0.6258, 0.8085], ["O", 0.7312, 0.4779, 0.7526], ["O", 0.2045, 0.6889, 0.8728], ["O", 0.8605, 0.8528, 0.6741], ["Ga", 0.8457, 0.4983, 0.6415], ["Ga", 0.6049, 0.2853, 0.7547], ["O", 0.403, 0.2852, 0.6792], ["Ga", 0.373, 0.6952, 0.8891], ["Si", 0.9901, 0.7824, 0.8056], ["O", 0.4398, 0.8185, 0.9197], ["Ga", 0.7025, 0.803, 0.8666], ["Si", 0.0016, 0.6664, 0.9529], ["O", 0.4213, 0.892, 0.7888], ["Ga", 0.4559, 0.558, 0.824], ["Si", 0.0513, 0.1941, 0.7329], ["Si", 0.0527, 0.6017, 0.6919], ["Ga", 0.3244, 0.8413, 0.7312], ["O", 0.3615, 0.3809, 0.8071], ["O", 0.4823, 0.4874, 0.964], ["Si", 0.5045, 0.2166, 0.8617], ["O", 0.0855, 0.8184, 0.8336], ["O", 0.8754, 0.9765, 0.862], ["O", 0.2733, 0.9821, 0.7274], ["Ga", 0.2425, 0.5322, 0.7266], ["Ga", 0.7566, 0.4486, 0.7081], ["O", 0.0237, 0.0069, 0.9651], ["O", 0.2648, 0.0836, 0.7898], ["Si", 0.5646, 0.9103, 0.943], ["O", 0.3427, 0.1856, 0.6242], ["O", 0.145, 0.8086, 0.9653], ["O", 0.3476, 0.6624, 0.6221], ["Ga", 0.4058, 0.0517, 0.8026], ["O", 0.6124, 0.4488, 0.9106], ["O", 0.8507, 0.6114, 0.8061], ["O", 0.6691, 0.3505, 0.8506], ["Ga", 0.8373, 0.3556, 0.8719], ["O", 0.9899, 0.474, 0.6235], ["Ga", 0.1621, 0.1553, 0.642], ["O", 0.8553, 0.666, 0.9652], ["O", 0.4727, 0.0897, 0.6777], ["O", 0.9789, 0.6631, 0.919], ["O", 0.4711, 0.6839, 0.7958], ["O", 0.089, 0.36, 0.7368], ["O", 0.2213, 0.6862, 0.7041], ["O", 0.041, 0.1936, 0.6663], ["O", 0.9899, 0.3857, 0.8468], ["O", 0.2848, 0.6836, 0.7551], ["O", 0.1532, 0.828, 0.6227], ["Ga", 0.9123, 0.6037, 0.7611], ["Ga", 0.8856, 0.0361, 0.6818], ["Ga", 0.9466, 0.1775, 0.8521], ["O", 0.5114, 0.0133, 0.6222], ["Si", 0.4055, 0.5832, 0.6442], ["O", 0.6447, 0.3322, 0.9643], ["Ga", 0.0796, 0.377, 0.6514], ["O", 0.5853, 0.1565, 0.7814], ["Ga", 0.2314, 0.2414, 0.8293], ["O", 0.5301, 0.1438, 0.8897], ["O", 0.4802, 0.5085, 0.6238], ["O", 0.7764, 0.0202, 0.7833], ["O", 0.4102, 0.5411, 0.7237], ["O", 0.9901, 0.6705, 0.6689], ["Ga", 0.615, 0.0895, 0.7007], ["O", 0.0088, 0.4434, 0.6808], ["O", 0.1761, 0.3339, 0.9644], ["Ga", 0.0774, 0.7638, 0.8736], ["O", 0.2703, 0.4786, 0.6642], ["O", 0.1518, 0.0079, 0.6678], ["O", 0.3976, 0.2864, 0.8607], ["O", 0.8473, 0.1803, 0.9652], ["Ga", 0.6853, 0.6964, 0.6787], ["O", 0.5089, 0.9919, 0.9644], ["Ga", 0.302, 0.0868, 0.6923], ["O", 0.7061, 0.0283, 0.6754], ["Ga", 0.876, 0.1925, 0.9277], ["O", 0.8292, 0.1653, 0.6218], ["O", 0.4432, 0.281, 0.741], ["O", 0.3371, 0.5479, 0.8545], ["Si", 0.339, 0.7103, 0.7893], ["O", 0.7651, 0.1539, 0.861], ["O", 0.9208, 0.8862, 0.7989], ["Ga", 0.3298, 0.5065, 0.9478], ["O", 0.6917, 0.0242, 0.9195], ["O", 0.8918, 0.344, 0.9077], ["O", 0.6418, 0.8402, 0.9628], ["O", 0.4425, 0.0841, 0.839], ["O", 0.6618, 0.3437, 0.6214], ["O", 0.6738, 0.8497, 0.6218], ["Ga", 0.4471, 0.4079, 0.7107], ["O", 0.3197, 0.2717, 0.9201], ["Ga", 0.3051, 0.3555, 0.8874], ["Ga", 0.0193, 0.8383, 0.6463], ["O", 0.1901, 0.1815, 0.7204], ["O", 0.0126, 0.9925, 0.6218], ["O", 0.527, 0.6911, 0.6668], ["O", 0.1441, 0.2478, 0.8633], ["Si", 0.9333, 0.0391, 0.7907], ["O", 0.7862, 0.7713, 0.899], ["O", 0.8957, 0.0884, 0.7191], ["O", 0.1107, 0.9292, 0.8903], ["O", 0.3355, 0.1782, 0.9655], ["Ga", 0.6096, 0.0264, 0.8841], ["O", 0.6933, 0.2572, 0.7223], ["O", 0.8449, 0.6612, 0.6241], ["O", 0.7211, 0.3868, 0.6705], ["O", 0.5491, 0.8379, 0.8686], ["O", 0.8808, 0.5871, 0.87], ["O", 0.0575, 0.7682, 0.7741], ["Ga", 0.5043, 0.3386, 0.9423], ["O", 0.0013, 0.5232, 0.9656], ["O", 0.3278, 0.6532, 0.9662], ["O", 0.6509, 0.5469, 0.7023], ["O", 0.0084, 0.1279, 0.9167], ["O", 0.3298, 0.5208, 0.9084], ["O", 0.5306, 0.9542, 0.7321], ["Ga", 0.9635, 0.9604, 0.8964], ["Ga", 0.6658, 0.0045, 0.6365], ["Ga", 0.2576, 0.1243, 0.7525], ["O", 0.1546, 0.3114, 0.6202], ["Ga", 0.1654, 0.549, 0.8446], ["O", 0.6388, 0.6355, 0.8428], ["Ga", 0.5239, 0.2538, 0.6516], ["Ga", 0.7502, 0.5452, 0.8404]]}, "definitions": "The barrier for holes is the channel's valence edge less the insulator's, and that for electrons is the insulator's conduction edge less the channel's. By our own rule, the glass's valence edge passes over one filled level for every 20 anions, which in oxides usually puts it 0.2 to 0.7 eV under the highest, and with nitrogen can put it further. Its conduction edge passes over up to as many empty levels that are spread over fewer than ten atoms.", "run_times": ["r²SCAN and HSE06 on the channel's crystal (8 atoms): 8 s on 16 vCPUs (Intel Xeon).", "melt, quench and vibrations of the glass with PET-MAD, 6 runs (117 atoms): 2,373 to 4,207 s each on 4 vCPUs (AMD EPYC).", "r²SCAN relaxation of the glass in the DFT code, 6 runs (117 atoms): 227 to 546 s each on 16 vCPUs (AMD EPYC, Intel Xeon).", "levels of the glass in the DFT code, once with HSE06 and twice with dielectric-dependent PBE0, 6 runs (117 atoms): 322 to 567 s each on 16 vCPUs (AMD EPYC).", "melt and quench of the insulator on the channel with PET-MAD, 10 runs (297 atoms): 1,371 to 3,341 s each on 16 vCPUs (AMD EPYC).", "r²SCAN relaxation of the stack in the DFT code, 10 runs (393 atoms): 191 to 1,178 s each on 16 vCPUs (AMD EPYC, Intel Xeon)."]}